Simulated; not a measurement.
{"formula": "TiNi3Zn2", "space_group": "P-3m1", "property": "Bader charges", "method": {"name": "r²SCAN, with Bader's analysis of the density", "program": "our DFT code", "known_error": "In our tests on over 100 crystals, our DFT code's and VASP's mean charges of an element differed by 0.01 e in the median, and by about 0.3 e at most, in perchlorates, where our DFT code's match a calculation with all the electrons."}, "notes": ["Sites are numbered by element in the order of the structure's list, and are given only where an element's atoms differ by 0.05 e or more.", "A Bader charge is not an oxidation state: in a salt it's usually smaller, and in an alloy it also counts how the atoms share the space.", "Our own script averages the atoms' charges, and gives any maximum of the density on a bond between two like atoms of a non-metal or metalloid to those atoms.", "Electrons between the atoms, as in an electride, count as an atom's unless the density has a maximum there."], "caution": "The crystal's structure or ground state is in some doubt; see the notes after the results.", "structure": {"cell": {"a": 4.091, "c": 9.986}, "sites": [["Ti", "2d", "1/3", "2/3", 0.1694], ["Ni", "2c", 0, 0, 0.254], ["Ni", "2d", "1/3", "2/3", 0.4165], ["Ni", "2d", "1/3", "2/3", 0.916], ["Zn", "1a", 0, 0, 0], ["Zn", "1b", 0, 0, 0.5], ["Zn", "2d", "1/3", "2/3", 0.6654]], "relaxed_in": "r²SCAN", "starting_structure": "a calculated one from the Alexandria database"}, "values": {"mean_charges_e": {"Ti": 1.42, "Ni": -0.55, "Zn": 0.11}, "charges_of_unlike_sites_e": {"Ni1": -0.57, "Ni2": -0.36, "Ni3": -0.7, "Zn1": 0.0, "Zn2": 0.24, "Zn3": 0.1}, "mean_basin_volumes_Å3": {"Ti": 9.3, "Ni": 13.2, "Zn": 11.7}}, "ground_state": {"method": "r²SCAN", "program": "our DFT code", "energy_above_hull_meV_per_atom": 16, "magnetic_order": "ferrimagnetic", "kind_of_order_is_decided_in_this_method": false}, "notes_on_the_results": {"notes": ["The remaining notes are on the crystal's structure and ground state.", "DFT often gives a metal weak moments that the real one lacks, so this one's may not be real."]}, "run_times": {"this_property": ["Our DFT code, r²SCAN single point with Bader charges (12 atoms, 576 k-points, spin-polarised): 37 s on 16 vCPUs (AMD EPYC)."]}}